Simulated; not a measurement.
{"molecule": "Fe(C2Me2)(CO)3", "what": "The cross section and rate for the ionisation of (2-butyne)tricarbonyliron by electrons, with its polarisability, in the gas", "formula": "C7H6FeO3", "ligands": {"C2Me2": "2-butyne", "CO": "carbonyl"}, "about": "Each species is calculated as one molecule in vacuum, in its lowest form found. Molecules are chosen to fill series, and some have never been made.", "series": ["The ions of M(C2Me2)(CO)3, in the gas", "The ions of Fe(CO)3L (L neutral), in the gas"], "method": {"structure": "The lowest form found of the neutral, a singlet, from starts that the learned potential OrbMol-v2 proposed. It was relaxed in ωB97X-D3(BJ), in PySCF.", "cross_section": "The binary-encounter-Bethe (BEB) model of Kim and Rudd (Phys. Rev. A 50, 3954), a formula with no fitted constant, on the binding and kinetic energies of Hartree–Fock orbitals from PySCF 2.15.1. Those are in def2-TZVP. The level with the largest share (48%) of the orbital that ωB97X-D3(BJ)'s ion lacks is moved to ωB97M-V's vertical ionisation energy, as is any that lies above that, and the others keep Hartree–Fock's energies, which are often too deep. The rates depend strongly on those levels, so they're rougher than the peak. It's the total over all the ions that a collision gives, but leaves out excitation followed by autoionisation. Orbitals of like energies are listed together. Atoms beyond Ne have that basis uncontracted, and SBKJC core potentials, after Huo and Kim (Chem. Phys. Lett. 319, 576). Ionisation from those cores is left out.", "on_G₀W₀'s_levels": "The same sum, on ωB97X-D3(BJ)'s orbitals in that basis, with their binding energies from PySCF's G₀W₀ (density-fitted, by analytic continuation), and with no level moved. Each estimates a band of the photoelectron spectrum, without spin–orbit coupling, though beyond about 20 eV a real band often breaks up into satellites. Levels that DFT puts deeper than 40 eV only keep DFT's energies, and are marked so. A level's make-up is Löwdin's, in the free atoms' orbitals.", "dipole_and_polarisability": "ωB97M-V without its VV10 term, in PySCF, with all electrons in x2c-TZVPPall and diffuse functions. The polarisability is the electronic part alone, from the dipole in small static fields."}, "checks_against_measurements": ["On 1 measured peak cross section of a transition metal's compound, BEB on Hartree–Fock's levels is off by 0.30 Å² (2.0%), but that is too few to judge. BEB on G₀W₀'s levels is off by 9.7%.", "The rates, and the cross sections away from the peak, aren't checked.", "On 23 measured first photoelectron bands of transition metals' compounds (mostly closed shells), G₀W₀ is off by a mean of 0.25 eV (2.6%) and at most 0.7 eV, which passes the limit of 5% that was set beforehand. Their deeper levels aren't checked.", "On 16 measured polarisabilities (of hydrides, halides, three metallocenes and OsO4), ωB97M-V is off by a mean of 0.31 Å³ (3.6%), which passes the limit of 6% that was set beforehand, as do its trends. It had no case like this one, so this counts as unchecked."], "doubts": ["Some of these results are doubtful; see the notes after them."], "vertical_ionisation_energy_eV": {"ωB97M-V": 7.97, "PBE0-D3(BJ)": 8.05, "r²SCAN-D4": 8.23, "B2GP-PLYP-D3(BJ)": 8.94}, "Hartree–Fock_orbitals_[binding_eV,kinetic_eV,electrons]": [[8.7, 70.7, 2], [9.5, 41.7, 2], [10.1, 44.8, 2], [12.2, 136.2, 2, "moved to the ionisation energy"], [13.2, 146.6, 4], [15.1, 26.8, 4], [15.6, 28.2, 4], [16.1, 51.7, 2], [17.0, 59.9, 4], [17.4, 47.6, 2], [17.7, 55.3, 6], [17.9, 45.0, 2], [18.0, 55.1, 4], [19.3, 51.6, 2], [22.1, 71.2, 4], [22.7, 62.0, 2], [24.5, 40.8, 2], [26.6, 36.0, 2], [28.8, 41.4, 2], [41.3, 77.6, 6], [74.4, 104.1, 6], [115.0, 56.6, 2], [307.2, 436.0, 14], [562.4, 794.4, 6]], "BEB_cross_section_Å²": {"8 eV": 0.00187, "10 eV": 0.363, "12 eV": 1.2, "15 eV": 2.42, "20 eV": 5.68, "30 eV": 11.9, "50 eV": 17.9, "70 eV": 19.8, "100 eV": 20.1, "200 eV": 17.1, "500 eV": 10.7, "1000 eV": 6.66}, "its_peak": {"eV": 90, "Å²": 20.2}, "BEB_rate_coefficient_for_Maxwellian_electrons_m³_per_s": {"kT = 2 eV": {"value": 5.8e-16, "with_the_methods'_highest_and_lowest_ionisation_energies": [4.8e-16, 5.8e-16]}, "kT = 3 eV": {"value": 3.9e-15, "with_the_methods'_highest_and_lowest_ionisation_energies": [3.5e-15, 3.9e-15]}, "kT = 5 eV": {"value": 2.3e-14, "with_the_methods'_highest_and_lowest_ionisation_energies": [2.2e-14, 2.3e-14]}, "kT = 10 eV": {"value": 1.2e-13, "with_the_methods'_highest_and_lowest_ionisation_energies": [1.2e-13, 1.2e-13]}}, "on_G₀W₀'s_levels": {"G₀W₀_levels_[binding_eV,kinetic_eV,electrons,make-up]": [[8.4, 103.9, 4, "46% Fe 3d, 31% C 2p"], [8.5, 96.6, 2, "41% C 2p, 39% Fe 3d"], [9.5, 136.1, 2, "71% Fe 3d"], [10.0, 69.9, 2, "60% C 2p, 25% Fe 3d"], [10.4, 91.8, 2, "42% C 2p, 42% Fe 3d"], [14.6, 27.9, 4, "60% C 2p, 34% H 1s"], [14.6, 67.9, 2, "29% O 2p, 25% C 2s"], [14.7, 47.2, 4, "54% C 2p"], [14.9, 33.5, 2, "60% C 2p, 21% H 1s"], [14.9, 45.3, 2, "53% C 2p"], [15.6, 54.9, 8, "62% O 2p, 31% C 2p"], [15.9, 52.6, 4, "56% O 2p, 36% C 2p"], [16.3, 53.6, 2, "42% O 2p, 29% C 2p"], [16.4, 41.6, 2, "54% C 2p, 21% C 2s"], [18.6, 71.9, 4, "54% O 2p, 20% O 2s"], [19.1, 58.8, 2, "31% O 2p, 30% C 2s"], [21.8, 41.8, 2, "37% C 2s, 36% C 2p"], [23.7, 37.2, 2, "54% C 2s, 27% H 1s"], [25.0, 42.4, 2, "73% C 2s"], [34.5, 78.6, 6, "57% O 2s"], [63.8, 103.6, 6, "98% Fe 3p", "DFT's"], [99.2, 56.2, 2, "94% Fe 3s", "DFT's"], [281.3, 435.4, 14, "99% C 1s", "DFT's"], [525.1, 793.7, 6, "100% O 1s", "DFT's"]], "BEB_cross_section_Å²": {"10 eV": 0.433, "12 eV": 1.31, "15 eV": 2.63, "20 eV": 6.98, "30 eV": 14.1, "50 eV": 20.7, "70 eV": 22.7, "100 eV": 23.0, "200 eV": 19.5, "500 eV": 12.2, "1000 eV": 7.57}, "its_peak": {"eV": 88, "Å²": 23.1}, "BEB_rate_coefficient_for_Maxwellian_electrons_m³_per_s": {"kT = 2 eV": 6.6e-16, "kT = 3 eV": 4.5e-15, "kT = 5 eV": 2.7e-14, "kT = 10 eV": 1.4e-13}, "agreement": "Its first level, at 8.36 eV, is 5% above ωB97M-V's vertical ionisation energy. Its peak is 14% above that on Hartree–Fock's levels, and its rate at kT = 3 eV is 16% above theirs."}, "in_ωB97M-V": {"dipole_moment_D": 2.47, "mean_polarisability_Å³": 18.3}, "atoms_in_ωB97X-D3(BJ)_Å": "Fe 0.000 0.000 0.000; C -1.172 0.205 -2.968; C -0.362 -0.237 -1.803; C 0.589 -1.052 -1.409; C 1.534 -2.111 -1.846; H -1.399 1.280 -2.920; H -2.135 -0.331 -2.957; H -0.672 -0.017 -3.925; H 1.727 -2.070 -2.931; H 1.095 -3.097 -1.619; H 2.490 -2.051 -1.307; C -1.139 -0.795 1.096; O -1.899 -1.373 1.725; C -0.711 1.644 0.238; O -1.153 2.695 0.309; C 1.412 -0.180 1.114; O 2.350 -0.315 1.751", "notes_on_the_results": {"doubts": ["The double hybrid lies 0.71 eV outside the other functionals' range for the vertical ionisation energy. Either side may be wrong, as where one determinant describes a species badly."]}, "run_times": ["ωB97X-D3(BJ) relaxations of a neutral species, with its vibrations, and its single points in four functionals and with spin–orbit coupling, and its ions at that structure, its Hartree–Fock orbitals and its dipole in small fields, in PySCF (17 atoms): 1,442 s on 8 vCPUs (AMD EPYC).", "ωB97X-D3(BJ) single points of a neutral and its cation, with the neutral's Hartree–Fock orbitals and G0W0 levels, in PySCF (17 atoms): 485 s on 8 vCPUs (Intel Xeon)."]}